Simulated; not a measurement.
{"title": "The residual resistivity of Al3Sc (L12) with Nb on sites of Sc, 12.0 for each 100 of all its sites, which is 48% of its Sc sites", "composition, at.%": {"Sc": 13.0, "Al": 75.0, "Nb": 12.0}, "the perfect crystal": "Al3Sc (L12), Pm-3m (221)", "series": ["The residual resistivity of Al3Sc (L12) with Nb on sites of Sc", "The residual resistivity of Al3Sc (L12) with defects, about 12 for each 100 of all the crystal's sites", "The residual resistivity of aluminides with Nb on sites of the other element, about 12 for each 100 of all the crystal's sites"], "method": "The Kubo–Greenwood formula, summed by our own script on the levels and velocities of plane-wave PAW DFT in VASP 6.6.1, in r²SCAN, PBEsol and LDA, all on structures that PBEsol relaxed at 400 eV on 2×2×2 k-points. Each method has one self-consistent run on each cell, on 8 other inequivalent k-points, at 400 eV, with a Gaussian smearing of 0.1 eV and the PBE PAW datasets Al, Sc_sv and Nb_pv. The runs have no spin, and no moments were tried. A periodic cell conducts perfectly by itself, so each one's conductivity, as a mean over directions, was summed with an added scattering rate η of 0.1 to 0.5 eV (a Lorentzian's half width), and fitted to 1/(ρ + aη) + cη. The result is the cells' mean ρ, and the extrapolation is our own. The atoms are at rest, so it leaves out phonons, as well as grain boundaries, surfaces, spin–orbit coupling and localisation beyond the cell.", "structures found by": "Three supercells of different shapes each had 52 Sc and 156 Al sites. In each, 25 random Sc atoms were replaced by Nb. Each cell was shaken and relaxed on the learned potential PET-MAD, and PBEsol then relaxed its atoms and its cell. The disorder is frozen in, and wasn't annealed. We didn't calculate whether the crystal would hold so much, or would hold it in this form, so a real film may instead have other defects, clusters or a second phase.", "our tests": "We compared about 680 of our results with about 3 defects for each 100 sites, in PBEsol, with the dilute limit by another method and program, which they needn't match exactly. In hosts with ample carriers, about 530 defects with no spin gave a median of 0.99 times that limit, with four fifths between 0.78 and 1.22 times, and all between 0.3 and 2.5. Another 70 weak scatterers, whose limit is under 5 µΩ·cm, gave 0.8 to 2.3 times, and 34 that were run with spin 0.2 to 1.9. In semimetals and other hosts with few carriers, 46 gave 0.1 to 3.3 times. That leaves out the cases that we call unresolved and ten whose guests lay in another place, and no larger amount was compared. The functionals share these errors, so their spread is no bound on them.", "lab check": "This method narrowly passed its lab check on crystals. r²SCAN (or PBEsol, for three with moments) was off by a factor of 1.32 on average, where our limit for passing is 1.35, against the measured residual resistivities of 21 crystals with 2 to 26% of vacancies or solutes. It gave 0.6 to 1.3 times the measured value, but 3.5 times for one nitride whose perfect crystal is unstable. It put in the right order all ten pairs that differ only in amount, and whose measured values differ by over 20%. None had interstitials or exchanged atoms, and none was of NiAl, TiN, Ru, Mo, Rh or Ir.", "results": {"r²SCAN": {"the residual resistivity, in µΩ·cm": 48.4, "the same from each cell alone, µΩ·cm": [47.4, 45.1, 52.7], "the same from η of 0.2 to 0.6 eV, µΩ·cm": 51.7, "the same for the perfect crystal, which should give zero, µΩ·cm": 0.2, "states at the Fermi level, per eV and atom": 0.41, "the perfect crystal's states there": 0.29}, "PBEsol": {"the residual resistivity, in µΩ·cm": 43.0, "the same from each cell alone, µΩ·cm": [43.1, 39.7, 46.4], "the same from η of 0.2 to 0.6 eV, µΩ·cm": 46.1, "the same for the perfect crystal, which should give zero, µΩ·cm": 0.3, "states at the Fermi level, per eV and atom": 0.45, "the perfect crystal's states there": 0.31}, "LDA": {"the residual resistivity, in µΩ·cm": 42.0, "the same from each cell alone, µΩ·cm": [42.1, 38.8, 45.1], "the same from η of 0.2 to 0.6 eV, µΩ·cm": 45.0, "the same for the perfect crystal, which should give zero, µΩ·cm": 0.3, "states at the Fermi level, per eV and atom": 0.45, "the perfect crystal's states there": 0.31}}, "the methods' range, as % of their mean": 14, "the resistivity over the number of defects for each 100 of all the sites, µΩ·cm": {"r²SCAN": 4.0, "PBEsol": 3.6, "LDA": 3.5}, "each element's rough share of the states at the Fermi level within the atoms' spheres, in r²SCAN, %": {"Sc": 26, "Al": 20, "Nb": 53}, "the relaxed cells, in PBEsol": {"density, g/cm³": 3.8, "the perfect crystal's density, g/cm³": 3.09, "swelling over the perfect crystal with as many sites, % by volume (unsure by 0.5 points or more)": -4.0, "the largest principal strain of any cell against the perfect crystal, at equal volumes, % (unsure by up to 2 points)": 0.1, "rms move of the atoms from their sites, Å": 0.03, "shortest and typical distance from an atom of the first element to the nearest of the second, Å": {"Nb–Nb": [3.96, 4.0], "Nb–Sc": [3.97, 4.01], "Nb–Al": [2.78, 2.81], "Sc–Sc": [3.99, 4.01], "Sc–Al": [2.82, 2.84], "Al–Al": [2.78, 2.82]}}, "the first cell": {"vectors, Å": [[-0.001, 8.05, -12.063], [-0.005, 12.078, 8.043], [16.071, -0.005, -0.002]], "atoms, Å": [["Al", 16.06, 10.08, -10.03], ["Al", 2.04, 8.04, -10.03], ["Al", 2.02, 2.01, 0.02], ["Al", 16.06, 6.06, -2.0], ["Al", 2.02, 4.04, -2.01], ["Al", 2.02, 6.06, -4.02], ["Al", 16.04, 6.04, 2.02], ["Al", 2.0, 4.04, 2.04], ["Al", 2.0, 6.07, 0.01], ["Al", 16.06, 10.09, -6.04], ["Al", 2.03, 8.06, -6.04], ["Al", 2.02, 10.07, -8.03], ["Al", 16.07, 10.06, -1.98], ["Al", 2.01, 8.07, -2.0], ["Al", 2.02, 10.07, -4.0], ["Al", 16.06, 10.04, 1.98], ["Al", 2.01, 8.06, 2.01], ["Al", 2.01, 10.06, 0.0], ["Al", 16.06, 10.05, 6.03], ["Al", 2.03, 16.09, -6.04], ["Al", 2.03, 10.05, 4.0], ["Al", 16.03, 14.07, -6.04], ["Al", 2.0, 12.08, -6.04], ["Al", 2.01, 6.05, 4.02], ["Al", 16.04, 14.08, -1.97], ["Al", 2.03, 12.07, -1.98], ["Al", 2.02, 14.09, -4.0], ["Al", 16.05, 14.08, 1.97], ["Al", 2.03, 12.06, 1.98], ["Al", 2.01, 14.08, -0.01], ["Al", 16.06, 2.0, -2.01], ["Al", 2.01, 12.05, 6.03], ["Al", 2.01, 14.08, 3.99], ["Al", 0.0, 18.08, -1.99], ["Al", 2.02, 16.09, -2.0], ["Al", 2.03, 18.09, -4.0], ["Al", 0.01, 6.03, -6.05], ["Al", 2.0, 16.1, 1.99], ["Al", 2.03, 6.03, -8.05], ["Al", 4.06, 10.06, -10.03], ["Al", 6.06, 8.06, -10.04], ["Al", 6.08, 2.01, 0.01], ["Al", 4.03, 6.06, -2.02], ["Al", 6.07, 4.01, -2.01], ["Al", 6.04, 6.05, -4.04], ["Al", 4.03, 6.05, 2.03], ["Al", 6.06, 4.02, 2.03], ["Al", 6.04, 6.04, 0.02], ["Al", 4.05, 10.05, -6.04], ["Al", 6.04, 8.06, -6.05], ["Al", 6.06, 10.05, -8.05], ["Al", 4.02, 10.07, -2.01], ["Al", 6.03, 8.07, -2.03], ["Al", 6.03, 10.07, -4.03], ["Al", 4.03, 10.07, 2.01], ["Al", 6.05, 8.07, 2.03], ["Al", 6.03, 10.08, 0.01], ["Al", 4.05, 10.04, 6.04], ["Al", 6.04, 16.1, -6.04], ["Al", 6.05, 10.05, 4.03], ["Al", 4.04, 14.11, -6.04], ["Al", 6.05, 12.08, -6.03], ["Al", 6.06, 6.06, 4.03], ["Al", 4.02, 14.08, -2.0], ["Al", 6.03, 12.08, -2.02], ["Al", 6.03, 14.09, -4.03], ["Al", 4.03, 14.07, 2.0], ["Al", 6.05, 12.06, 2.01], ["Al", 6.03, 14.06, 0.0], ["Al", 4.07, 2.01, -2.01], ["Al", 6.07, 12.07, 6.04], ["Al", 6.06, 14.08, 4.03], ["Al", 4.03, 18.11, -2.0], ["Al", 6.02, 16.09, -2.03], ["Al", 6.04, 18.1, -4.03], ["Al", 4.03, 6.07, -6.04], ["Al", 6.05, 4.03, -6.03], ["Al", 6.04, 6.06, -8.04], ["Al", 8.04, 10.07, -10.05], ["Al", 10.01, 8.08, -10.06], ["Al", 10.0, 2.04, 0.02], ["Al", 8.04, 6.02, -2.02], ["Al", 10.01, 4.01, -1.99], ["Al", 10.02, 6.02, -4.03], ["Al", 8.06, 6.03, 2.04], ["Al", 10.02, 4.03, 2.03], ["Al", 10.03, 6.02, 0.04], ["Al", 8.04, 10.08, -6.05], ["Al", 10.03, 8.08, -6.06], ["Al", 10.01, 10.1, -8.05], ["Al", 8.04, 10.09, -2.02], ["Al", 10.03, 8.07, -2.01], ["Al", 10.03, 10.1, -4.04], ["Al", 8.04, 10.07, 2.03], ["Al", 10.03, 8.03, 2.03], ["Al", 10.03, 10.08, 0.01], ["Al", 8.04, 10.05, 6.03], ["Al", 10.05, 16.06, -6.04], ["Al", 10.03, 10.05, 4.02], ["Al", 8.07, 14.09, -6.04], ["Al", 10.04, 12.1, -6.04], ["Al", 10.05, 14.07, -8.03], ["Al", 8.06, 14.05, -2.02], ["Al", 10.05, 12.09, -2.03], ["Al", 10.06, 14.06, -4.04], ["Al", 8.04, 14.07, 2.01], ["Al", 10.02, 12.07, 2.0], ["Al", 10.04, 14.06, -0.02], ["Al", 8.05, 2.02, -1.99], ["Al", 10.01, 12.08, 6.04], ["Al", 10.0, 14.09, 4.03], ["Al", 8.03, 18.12, -2.02], ["Al", 10.05, 16.06, -2.02], ["Al", 10.03, 18.09, -4.04], ["Al", 8.03, 6.04, -6.05], ["Al", 10.02, 16.08, 1.99], ["Al", 10.03, 6.03, -8.05], ["Al", 12.0, 10.09, -10.05], ["Al", 14.05, 8.04, -10.05], ["Al", 14.04, 2.02, 0.02], ["Al", 12.03, 6.02, -1.99], ["Al", 14.04, 4.03, -2.0], ["Al", 14.05, 6.04, -4.03], ["Al", 12.03, 6.02, 2.03], ["Al", 14.04, 4.05, 2.02], ["Al", 14.04, 6.04, 0.03], ["Al", 12.02, 10.1, -6.05], ["Al", 14.04, 8.07, -6.04], ["Al", 14.05, 10.09, -8.04], ["Al", 12.04, 10.1, -2.01], ["Al", 14.05, 8.07, -1.99], ["Al", 14.04, 10.09, -4.01], ["Al", 12.03, 10.06, 2.01], ["Al", 14.04, 8.03, 2.01], ["Al", 14.05, 10.08, 0.0], ["Al", 12.01, 10.03, 6.03], ["Al", 14.01, 16.06, -6.04], ["Al", 14.03, 10.05, 4.0], ["Al", 12.02, 14.07, -6.05], ["Al", 14.03, 12.1, -6.04], ["Al", 14.02, 14.08, -8.04], ["Al", 12.04, 14.06, -2.0], ["Al", 14.03, 12.09, -1.98], ["Al", 14.01, 14.07, -4.01], ["Al", 12.03, 14.08, 1.97], ["Al", 14.04, 12.08, 1.97], ["Al", 14.04, 14.08, -0.02], ["Al", 12.0, 2.02, -2.0], ["Al", 14.04, 12.06, 6.03], ["Al", 14.05, 14.08, 3.98], ["Al", 12.03, 18.08, -2.01], ["Al", 14.02, 16.05, -1.99], ["Al", 14.03, 18.08, -4.01], ["Al", 12.03, 6.02, -6.06], ["Al", 14.05, 16.07, 1.97], ["Al", 14.05, 6.0, -8.06], ["Sc", 16.06, 20.11, -4.01], ["Sc", 16.07, 4.02, -4.03], ["Sc", 0.0, 4.04, 0.01], ["Sc", 16.06, 8.04, -8.05], ["Sc", 16.06, 8.06, -4.03], ["Sc", 16.06, 8.05, 4.02], ["Sc", 0.0, 12.09, -4.01], ["Sc", 16.06, 12.06, 4.01], ["Sc", 16.06, 16.07, -4.01], ["Sc", 4.04, 8.05, -12.06], ["Sc", 4.03, 4.02, -4.03], ["Sc", 4.04, 4.03, 0.01], ["Sc", 4.04, 8.05, 0.01], ["Sc", 4.04, 12.08, -8.04], ["Sc", 4.02, 12.08, -4.03], ["Sc", 4.03, 12.07, 4.03], ["Sc", 4.04, 16.1, 0.01], ["Sc", 8.05, 8.06, -4.03], ["Sc", 8.04, 8.06, -0.01], ["Sc", 8.04, 16.08, -4.01], ["Sc", 8.02, 16.09, -0.02], ["Sc", 12.03, 8.04, -12.05], ["Sc", 12.04, 4.01, -4.03], ["Sc", 12.04, 8.06, -8.05], ["Sc", 12.03, 8.05, -4.02], ["Sc", 12.03, 8.05, 0.01], ["Sc", 12.03, 12.08, 4.02], ["Nb", 16.05, 8.05, -0.01], ["Nb", 0.01, 12.08, -8.02], ["Nb", 0.03, 12.05, 0.0], ["Nb", 0.0, 16.11, 0.01], ["Nb", 4.04, 8.06, -8.03], ["Nb", 4.01, 8.06, -4.03], ["Nb", 4.04, 8.05, 4.02], ["Nb", 4.04, 12.08, 0.02], ["Nb", 4.02, 16.08, -4.03], ["Nb", 8.04, 20.08, -4.02], ["Nb", 8.03, 4.02, -4.04], ["Nb", 8.01, 4.07, 0.02], ["Nb", 8.05, 8.03, -8.07], ["Nb", 8.05, 8.06, 4.0], ["Nb", 8.02, 12.11, -8.0], ["Nb", 8.02, 12.08, -4.04], ["Nb", 8.01, 12.06, -0.02], ["Nb", 8.05, 12.07, 4.04], ["Nb", 12.03, 4.01, 0.01], ["Nb", 12.02, 8.08, 4.02], ["Nb", 12.07, 12.06, -8.07], ["Nb", 12.04, 12.06, -4.04], ["Nb", 12.01, 12.05, 0.02], ["Nb", 12.03, 16.1, -4.02], ["Nb", 12.01, 16.11, -0.01]]}, "run_times": ["relaxations with the learned potential PET-MAD, and not DFT, 4 runs (208 atoms): 29 to 47 s each on 4 vCPUs (AMD EPYC, Intel Xeon).", "PBEsol relaxation, in VASP, 4 runs (208 atoms): 578 to 1,891 s each on 32 vCPUs (AMD EPYC).", "r²SCAN single point with optical matrix elements, in VASP, 6 runs (208 atoms): 1,644 to 7,637 s each on 32 vCPUs (AMD EPYC).", "PBEsol single point with optical matrix elements, in VASP, 6 runs (208 atoms): 1,026 to 2,796 s each on 32 vCPUs (AMD EPYC, Intel Xeon).", "LDA single point with optical matrix elements, in VASP, 6 runs (208 atoms): 1,175 to 1,498 s each on 32 vCPUs (AMD EPYC, Intel Xeon)."]}